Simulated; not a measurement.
{"formula": "HoB2", "space_group": "P6/mmm", "property": "relaxed structure and ground state", "method": {"name": "LDA", "program": "our DFT code", "in_general": "The crystal is relaxed with density functional theory in our DFT code, a plane-wave PAW code, using LDA, the local density approximation, with spin. DFT starts from a learned potential's guess (PET-MAD or PET-OMat) where that lies near the starting structure, and from the starting structure too where the guess goes far. A few collinear magnetic orders are tried wherever a moment survives, and the relaxation keeps the starting symmetry unless such an order lowers it. All this is at 0 K, for perfectly ordered crystals, without zero-point energy, spin–orbit coupling, a Hubbard U or long-range dispersion forces.", "caveats": ["Holding 4f in the core can leave false steps in formation energy against La and Lu, which keep it in the valence. We haven't measured them in LDA. A frozen 4f shell overstates the lanthanides' contraction. In our r²SCAN tests against measured cells, insulators' volumes were typically 2% too large with Pr or Nd and 1 to 2% too small with Dy to Tm, against 0.5% too large with Y, La or Lu.", "Its PAW files were made for PBE, and in tests two programs' LDA formation energies typically differed by 0.01 eV per atom, and by 0.02 in oxides.", "Our PAW files hold the 4f electrons of Ho in the core, as those of a trivalent ion, so its 4f moments and levels are left out unless a method treats that shell by name."]}, "notes": ["Ho is calculated as trivalent, with its 4f electrons held in the core, so their moment and levels are left out. Its PAW file is pslibrary's, regenerated by Quantum ESPRESSO 7.5's atomic code with an added f projector that was set by agreement with VASP.", "Holding 4f in the core can leave false steps in formation energy against La and Lu, which keep it in the valence. We haven't measured them in LDA. A frozen 4f shell overstates the lanthanides' contraction. In our r²SCAN tests against measured cells, insulators' volumes were typically 2% too large with Pr or Nd and 1 to 2% too small with Dy to Tm, against 0.5% too large with Y, La or Lu."], "values": {"volume_Å3_per_atom": 11.33, "density_g_per_cm3": 9.12, "formation_energy_eV_per_atom": -0.665, "band_gap_eV": 0.0, "magnetic_order_without_4f_moments": "none"}, "structure": {"cell": {"a": 3.227, "c": 3.768}, "sites": [["Ho", "1a", 0, 0, 0], ["B", "2d", "1/3", "2/3", 0.5]], "relaxed_in": "LDA", "starting_structure": "a measured one from the Crystallography Open Database", "before_relaxation": {"space_group": "P6/mmm", "cell": {"a": 3.281, "c": 3.813}, "sites": [["Ho", "1a", 0, 0, 0], ["B", "2d", "1/3", "2/3", 0.5]]}}, "measured": ["Measured at an unlisted temperature: a = 3.281 Å and c = 3.813 Å (Institute of Physics, Conference Series 37, 255, 1978; COD 1510717). The relaxed volume is 4.4% smaller."], "notes_on_the_results": {"notes": ["Relaxed HoB₂: space group P6/mmm, 3 atoms in the primitive cell, 11.33 Å³ per atom, 9.12 g/cm³", "Neighbours: Ho has 12 B at 2.65 Å and 6 Ho at 3.23 Å. B has 3 B at 1.86 Å and 6 Ho at 2.65 Å.", "Formation energy: −0.665 eV per atom, from hcp Ho (space group P6_3/mmc) and α-rhombohedral B (space group R-3m).", "Magnetism: no moments. No lower state came from starting with parallel spins. Ho's 4f moment is left out, since its 4f electrons are held in the core.", "Band gap (LDA): none, so it is a metal. The density of states at the Fermi level, averaged over about 0.1 eV, is 0.34 per eV per atom."]}, "run_times": {"this_calculation": ["Our DFT code, LDA single point, 4 runs (3 atoms): from 1 s (294 k-points, spin-polarised) to 2 s (1,210 k-points, spin-polarised, light settings) on 4 vCPUs (AMD EPYC), summing to 5 s.", "Our DFT code, LDA relaxation, 2 runs (3 atoms, 5 steps): 3 s (1,440 k-points) and 8 s (7,938 k-points) on 4 vCPUs (AMD EPYC).", "Our DFT code, LDA single point with band energies (3 atoms, 1,584 k-points, bands at 414 k-points): 1 s on 4 vCPUs (AMD EPYC).", "Together these used 68 vCPU-seconds."]}}